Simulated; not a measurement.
{"formula": "ScIr2Zn", "space_group": "P4/mmm", "property": "electric field gradients and quadrupole couplings", "method": {"name": "r²SCAN", "program": "dft", "known_error": "These runs use's own PAW data, which differ from the ground state's."}, "notes": ["The gradients are for atoms at rest. Vzz is the tensor's principal value of largest size. A coupling is the size of eQVzz/h, for the isotope's tabulated quadrupole moment Q (Stone, IAEA, INDC(NDS)-0833, 2021).", "Spin–orbit coupling is left out, which can move the gradients at and beside Ir. In our tests it moved some heavy elements' by next to nothing, and Bi's in Bi₂Se₃ by over half."], "caution": "Some of these results are doubtful; see the notes after them.", "structure": {"cell": {"a": 4.096, "c": 3.562}, "sites": [["Sc", "1a", 0, 0, 0], ["Ir", "2e", 0, 0.5, 0.5], ["Zn", "1c", 0.5, 0.5, 0]], "relaxed_in": "r²SCAN", "starting_structure": "a calculated one from the Alexandria database"}, "values": {"sites": {"Sc": {"Vzz_1e21_V_per_m2": -1.45, "asymmetry": 0.0, "isotope": "45Sc", "quadrupole_coupling_size_MHz": 7.73, "highest_NQR_line_MHz": 1.66}, "Ir": {"Vzz_1e21_V_per_m2": -13.5, "asymmetry": 0.95, "Vzz_axis": "at right angles to c", "isotope": "191Ir", "quadrupole_coupling_size_MHz": 267, "highest_NQR_line_MHz": 152}, "Zn": {"Vzz_1e21_V_per_m2": -0.92, "asymmetry": 0.0, "isotope": "67Zn", "quadrupole_coupling_size_MHz": 2.72, "highest_NQR_line_MHz": 0.816}}}, "ground_state": {"method": "r²SCAN", "program": "dft", "energy_above_hull_meV_per_atom": 39, "magnetic_order": "none"}, "notes_on_the_results": {"notes": ["By Löwdin's projections in the DFT code, Ir's d orbitals hold 8.27 electrons, and dxy + dx²−y² − (dxz + dyz)/2 − dz² is +0.03, with z along the axis of Vzz. These counts move charge from anions to cations, so they compare only between sites with like neighbours, and to about 0.03 electron. A positive imbalance makes Vzz more positive, but uneven p orbitals, which aren't counted, often outweigh it.", "The gradient at Ir is less sure than the known error says.", "At Sc and Zn, a coarser mesh of k-points may change the gradient by up to a quarter, or by 0.04 × 10²¹ V/m² where it is small.", "Where the asymmetry is near 1, Vzz's sign and axis say little.", "The remaining notes are on the crystal's structure and ground state.", "Started from a learned potential's guess instead, DFT relaxes the crystal into another form, with space group P4/mmm and 14.92 Å³ per atom, which is 6 meV per atom lower, and which the energy above the hull doesn't count."]}, "run_times": {"this_property": ["r²SCAN single point with electric field gradients (4 atoms, 15,884 k-points): 46 s on 4 vCPUs (Intel Xeon).", "r²SCAN single point with electric field gradients on a coarser k-mesh as a check (4 atoms, 6,272 k-points): 36 s on 4 vCPUs (Intel Xeon).", "r²SCAN single point (4 atoms, 3,328 k-points): 23 s on 4 vCPUs (AMD EPYC).", "Together these used 7.0 vCPU-minutes."]}}